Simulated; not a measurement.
{"formula": "SnMoF6", "space_group": "C2/m", "property": "refractive index and optical absorption", "method": {"name": "r²SCAN+U by independent particles, moved to HSE06's gap, without excitons, local fields, phonons or spin–orbit coupling", "program": "dft", "known_error": "We have no test on magnets, and in our tests on 54 other crystals with direct gaps over 1.2 eV, it missed the refractive index measured below the gap by 3% on average."}, "notes": ["Those differ slightly, which adds to the error of any difference between the runs, and can by itself fail a check.", "In a magnet one shift for all transitions is crude, and those within an ion's own shell, which colour many such crystals, are missing.", "Spin–orbit coupling, which is left out, may change the gap and this spectrum.", "The onsets share the error of HSE06's gap. In our one test on a magnet of a 4d or 5d metal HSE06's gap was about 2 eV wider than the measured one, and in 44 magnetic insulators of 3d metals it missed by 0.7 eV on average.", "Coordinates of k are in the reciprocal axes of the conventional cell.", "The remaining notes are on the crystal's structure and ground state.", "The gap in r²SCAN+U may be too narrow, but a U on Mo or W can also open a gap in a crystal that is really a metal.", "r²SCAN+U can choose the wrong magnetic order, or give one to a crystal that really has none.", "With a U, an order of the d orbitals can distort a crystal far more than it really does."], "caution": "Some of these results are doubtful; see the notes after them.", "structure": {"cell": {"a": 10.063, "b": 6.146, "c": 5.895, "beta": 124.87}, "sites": [["Sn", "2a", 0, 0, 0], ["Mo", "2d", 0, 0.5, 0.5], ["F", "4i", 0.2717, 0, 0.1553], ["F", "8j", 0.0593, 0.2761, 0.3397]], "relaxed_in": "r²SCAN+U (U = 2.7 eV on Mo)", "starting_structure": "a calculated one, made by putting other elements into a structure from the Materials Project or the Crystallography Open Database and relaxing it with the learned potential PET-OMat"}, "values": {"refractive_index_at_long_wavelengths": 1.65, "electronic_permittivity": 2.74, "refractive_index_at_589_nm": 1.7, "refractive_index_at_589_nm_by_polarisation": {"at 51° from a": 1.67, "along b": 1.71, "at 16° from c": 1.73}, "birefringence_at_long_wavelengths": 0.03, "birefringence_at_589_nm": 0.051, "abbe_number": null, "onset_of_direct_absorption_at_1_per_μm_eV": 4.54, "onset_above_band_gap_eV": 2.54, "onset_of_direct_absorption_at_10_per_μm_eV": 4.83, "direct_absorption_at_589_nm_per_μm": 0.092, "efficiency_of_an_ideal_solar_cell_0.5_μm_thick_by_direct_absorption_percent": 3.2}, "ground_state": {"method": "r²SCAN+U", "program": "dft", "energy_above_hull_meV_per_atom": 144, "magnetic_order": "ferromagnetic", "kind_of_order_is_decided_in_this_method": false}, "notes_on_the_results": {"notes": ["Every transition is moved up by 0.42 eV, which makes the least direct gap 2.04 eV, as in HSE06. The band gap in HSE06 is 1.99 eV, and without phonons nothing is absorbed between the two.", "The transition across r²SCAN+U's least direct gap, at the zone-boundary point k = (1, 0, 0), is forbidden or nearly so: its Kane energy 2|p|²/m is under 0.01 eV. No transition at that point up to 3.0 eV higher has a mean Kane energy of 1 eV.", "Direct absorption that is under 1 per μm, but can still matter in a thick piece, begins at the least direct gap of 2.04 eV.", "Some polarisation reaches 1 per μm at 3.84 eV, but from 4.14 to 4.50 eV none does, and only at 4.74 eV do they all. The first polarisation lies at 14° from c and the last at 16° from a, 57° apart. In between, the strongest absorption falls back to 0.09 per μm, at 4.46 eV.", "Up to 9 eV, the mean ε₂, smoothed, has peaks of 4.6 at 6.3 eV, 1.8 at 7.5 eV and 1.9 at 8.3 eV.", "Light of 589 nm lies above the direct gap, so the index there is the real part of a complex one, which we haven't tested and which can change fast with the wavelength. The mean index rises by 0.0233 from 656 to 486 nm, for an Abbe number of 30.2, which doesn't count, since the crystal absorbs at or near those wavelengths.", "Sunlight (AM1.5G) offers 14.8 mA/cm² above the band gap of 1.99 eV, of which a film 500 nm thick on a mirror, with no reflection at its front, absorbs 2.1 by direct transitions. With only the radiative loss of a perfect absorber with that gap, a film's efficiency would be 3.2%.", "A weaker band lies below the main absorption, and the onset at 1 per μm may be either's.", "The remaining notes are on the crystal's structure and ground state.", "The crystal's relaxation moved far from the starting structure.", "The crystal's relaxation began in space group Fm-3m with 8 atoms in the primitive cell, and didn't keep that symmetry.", "The magnetic order is undecided, since the lowest states are too close to rank with confidence.", "The gap depends on the order: in r²SCAN+U and on the same k-points, another state, with opposed spins and no net moment, has a gap that is 0.13 eV wider."]}, "run_times": {"this_property": ["HSE06 single point with band energies (8 atoms, 48 k-points, bands at 2 k-points, spin-polarised): 26 s on 16 vCPUs (AMD EPYC).", "PBEsol+U single point, 2 runs (8 atoms, 16 k-points, spin-polarised): 5 to 7 s each on 4 vCPUs (AMD EPYC).", "PBEsol+U search for the lowest filling of the orbitals (8 atoms, 16 k-points, spin-polarised, light settings): 22 s on 4 vCPUs (AMD EPYC).", "HSE06 single point with band energies (8 atoms, 48 k-points, bands at 2 k-points, spin-polarised): 83 s on 16 vCPUs (AMD EPYC).", "r²SCAN+U single point with independent-particle optics, 2 runs (8 atoms, 294 k-points, spin-polarised): 24 s (1 k-point for the optics, 19 empty bands) and 1.9 min (35 empty bands) on 16 vCPUs (AMD EPYC).", "Together these used 68 vCPU-minutes."]}}